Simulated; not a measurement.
{"formula": "La2RuPt3Si4", "space_group": "P-4m2", "property": "optical response and colour of a metal", "method": {"name": "r²SCAN", "program": "dft", "known_error": "In our tests on 21 metals, its reflectance near 633 nm missed the measured one by 4 percentage points in the median, but by 19 to 28 in copper, TiN and AuAl₂, and in an earlier test by 38 in VN."}, "notes": ["The spectrum is that of independent particles, without local fields or spin–orbit coupling. The free electrons' damping isn't calculated, but taken as 0.1 eV. The transitions between bands are smeared by 0.1 eV, and their lifetimes, which would smooth peaks and dips, are left out.", "A reflectance is a flat surface's at normal incidence, and the colour is that of its mirror reflection in daylight. They and ε are means over polarisations. The film is free-standing and has that mean ε, and the sunlight is AM1.5G. The sphere is far smaller than the wavelength, and a value for a range is a mean over photon energy. The dip is the lowest clear local minimum from 390 to 750 nm, and its place is only rough.", "r²SCAN misplaces the f levels of La, so the transitions from or to them are unreliable.", "The lowest plasmon is taken as the first energy at which ε₁ rises through zero with an ε₂ under 2, or under 5 if that zero is sharp. The strongest peak of energy loss can lie far higher. Over 8 eV ε₁ often grazes zero, so the plasmon can be many eV wide, and another zero could have counted. Its energy hasn't been tested against measurement."], "values": {"unscreened_plasma_energy_of_free_electrons_eV": 3.68, "least_unscreened_plasma_energy_over_polarisations_eV": 1.58, "polarisation_of_plasmon_and_onset": "across c", "lowest_plasmon_eV": 16.39, "interband_onset_eV": null, "reflectance_percent": {"450 nm": 44, "550 nm": 46, "633 nm": 49, "650 nm": 50}, "permittivity_at_633_nm": {"ε1": 1.8, "ε2": 16}, "dip_in_reflectance": {"wavelength_nm": 460, "reflectance_percent": 43}, "interband_ε2": {"0.5 eV": 30, "0.75 eV": 33, "1 eV": 34, "1.25 eV": 26, "1.5 eV": 20, "2 eV": 15, "3 eV": 14, "5 eV": 9.1}, "colour_CIELAB": {"L*": 74, "a*": 1, "b*": 1, "C*": 2}, "sunlight_absorbed_by_an_opaque_piece_percent": 47, "daylight_through_a_10_nm_film_percent": 29, "width_of_hyperbolic_range_eV": 0.0, "absorption_of_a_small_sphere_in_water_um2_per_um3": {"400 to 700 nm": 16, "700 to 1350 nm": 6.2}, "mean_interband_ε2_from_800_to_2500_nm": 28}, "structure": {"cell": {"a": 4.231, "c": 10.046}, "sites": [["La", "2g", 0, 0.5, 0.256], ["Ru", "1a", 0, 0, 0], ["Pt", "1b", 0.5, 0.5, 0], ["Pt", "2g", 0, 0.5, 0.6227], ["Si", "1c", 0.5, 0.5, 0.5], ["Si", "1d", 0, 0, 0.5], ["Si", "2g", 0, 0.5, 0.874]], "relaxed_in": "r²SCAN", "starting_structure": "a calculated one from the Alexandria database"}, "ground_state": {"method": "r²SCAN", "program": "dft", "energy_above_hull_meV_per_atom": 0, "magnetic_order": "none"}, "notes_on_the_results": {"notes": ["The free electrons' plasma energy is 3.68 eV (4.4 across c and 1.6 along c). The plasmon is given for light polarised across c, where the crystal conducts best. That polarisation's ε₁ first rises through zero at 1.33 eV, but with an ε₂ of 19 that is too damped to count as a plasmon. The lowest zero that is sharp, or has little loss, is the plasmon at 16.39 eV.", "Up to 8 eV, the mean ε₂ of the transitions between bands has local peaks of 36 at 0.9 eV and 10 at 4.3 eV. For light polarised across c, the ε₂ of the transitions between bands is already over 1 at 0.3 eV, the lowest energy that is looked at, so no onset is given. A clear window, in which it stays under 1 just above the plasmon, is looked for only where the plasmon lies under 5 eV.", "At 633 nm, by axis, ε is 4.0 + 17i across c and −2.7 + 13i along c. Depending on the polarisation, it reflects 48% across c and 51% along c, a contrast of 3 points.", "Between 0.5 and 5 eV, a small sphere of it in water absorbs with its most prominent peak at 3.39 eV, where its cross-section for each volume is 36 μm² per μm³ and ε is −0.98 + 7.7i for the polarisation that absorbs most. By 5 eV that cross-section has risen further, to 47. The sphere's plasmon needs ε₁ near −3.5 and a small ε₂.", "From 5.71 eV to 7.38 eV, ε₁ is negative for one polarisation and positive for another, and that is the widest of several such stretches. But to count as hyperbolic it has to be larger in size than ε₂ in both, and no such range is 0.05 eV wide. Within that stretch it comes nearest at 6.64 eV, where ε is 2.5 + 6.9i across c and −1.5 + 6.7i along c."]}, "run_times": {"this_property": ["r²SCAN single point with independent-particle optics (10 atoms, 300 k-points, 97 empty bands, k·p interpolation between the k-points): 34 min on 4 vCPUs (AMD EPYC)."]}}